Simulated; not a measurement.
{"material": "amorphous SiO₂/largely crystalline HfO₂ with an oxide layer of 75% Lu and 25% Ca", "family": "dipole layers between amorphous silica and largely crystalline hafnia", "design": {"dopant": "Ca", "codopant": "Lu", "share": 75}, "added_cations_1e14_per_cm2": {"Ca": 1.81, "Lu": 5.44}, "method": "Learned potentials made this structure. NEP89 quenched the two films, and PET-MAD relaxed them, and then, with every mass set to 25 u, melted the middle of the stack at 5000 K, held it at 3200 K for 4.5 ps, cooled it to 1400 K in 9 ps and then to 100 K, and relaxed it. r²SCAN at 500 eV (PAW, Γ point, dipole correction) then relaxed it for up to 12 steps, towards 0.12 eV/Å. Atoms tagged 0 stayed where the potentials put them, and those tagged 2 moved as one body. The undoped stacks' and crystalline oxides' values were calculated beforehand in the DFT code, with the same PAW files. A threshold shift is the vacuum step of a blank, which is the same stack with a layer of HfO₂, less this stack's.", "check_against_measurements": "This method missed its check: for six elements, differences between mean shifts were 0.32 V off, where 0.25 was allowed and predicting no change gives 0.44. That supports a large change's direction, and not its size. The other quantities are unchecked. No measured shift was compared for Ca. No measured shift was compared for Lu.", "limits": "There is no silicon channel, gate metal or fixed charge, and the layer was put at the interface by hand. The potentials have no explicit long-range electrostatics. PET-MAD's energies favour large dipoles more than r²SCAN's do, so it probably exaggerates differences between layers. The slab's free faces can set its gap. The melt's height is fixed by an assumed volume for each oxide, which the added thickness mostly repeats.", "note": "This is one small glass. Its step scatters from glass to glass by 0.6 to 1.2 V, depending on the layer, so only the mean of many is a prediction. A state's shares are as the DFT code divides it among the atoms, and another division would give other shares.", "zero_of_the_shifts": "The blank only adds HfO₂ to HfO₂, which should shift nothing, yet its vacuum step lies 0.26 ± 0.05 V from that of the stack with no layer, for an unknown cause. So the zero of these shifts is unsure by about that much, and those from the blank were mostly more negative than the measured ones.", "threshold_shift_of_all_cells_V": {"mean": -0.442, "standard_error": 0.078, "cells": 128, "mean_from_the_stack_with_no_layer": -0.178}, "r2SCAN": {"vacuum_step_hafnia_less_silica_eV": -2.259, "slab_gap_eV": 3.931, "highest_filled_state_shares": {"Si": 0.03, "O": 0.94, "Hf": 0.0, "Lu": 0.02, "Ca": 0.0}, "lowest_empty_state_shares": {"Si": 0.0, "O": 0.39, "Hf": 0.61, "Lu": 0.0, "Ca": 0.0}, "threshold_shift_V": 0.237, "largest_force_left_eV_per_angstrom": 0.104, "dopants": {"Ca": {"effective_coordination_number": 4.94, "oxygen_bond_angstrom": 2.417, "share_of_its_oxygens_on_Si": 0.64, "share_of_its_oxygens_on_Hf": 0.36}, "Lu": {"effective_coordination_number": 5.38, "oxygen_bond_angstrom": 2.222, "share_of_its_oxygens_on_Si": 0.57, "share_of_its_oxygens_on_Hf": 0.46}}, "Si_O_Si_bridges": 41, "oxygens_on_one_Si": 15, "O_O_bonds": 0}, "structure_from_the_learned_potentials": {"cell_angstrom": [10.5, 10.5, 29.0], "elements": "Si O Si O Si O Si Si O O O Si O Si O O O Si O O O O Si O Si O O O O Si O O O O O O Si Si Si Si Si O O O O O Si O O O O O O O O O Si O O O Si Si O O O Si O Si O O Si Si O O Hf Hf O O Hf O Hf O O O O Hf Hf O Hf O Hf O O Hf O O O O O Hf O Hf O O O O Hf O O O O Hf O O Hf O O Hf Hf O O Hf O Hf Hf O Hf O O O Hf O O O Hf O O O O O O Hf Hf O O Lu O O Ca Lu Ca O Lu O Lu O O O Lu O O Lu O", "tags": "0101000011111101111111011001100100101110100001111000001000010100110100101212211221211221122211122111212111112212111122111222121212212212221212221111111111111111111", "positions_angstrom": [[3.743, 9.258, 7.278], [6.463, 2.538, 10.659], [0.996, 9.025, 6.436], [6.812, 0.215, 11.818], [5.669, 6.847, 7.444], [3.729, 0.395, 7.491], [1.188, 6.043, 6.117], [9.689, 3.949, 5.885], [9.417, 9.411, 12.068], [2.751, 7.192, 13.422], [6.878, 5.394, 10.752], [8.719, 0.751, 9.185], [2.636, 7.821, 10.838], [0.382, 4.853, 11.576], [6.398, 7.084, 8.869], [5.865, 1.34, 14.84], [7.989, 2.471, 12.799], [9.243, 6.135, 13.705], [0.143, 4.602, 9.988], [8.83, 9.671, 9.434], [4.511, 6.28, 11.736], [10.498, 3.47, 12.41], [3.985, 4.706, 6.238], [9.721, 2.221, 14.678], [7.477, 1.63, 11.514], [5.349, 4.508, 5.312], [6.988, 3.467, 7.146], [8.883, 1.476, 10.631], [5.794, 4.332, 12.99], [10.188, 5.199, 8.551], [9.614, 4.097, 7.513], [0.251, 7.981, 10.188], [8.946, 6.193, 8.836], [3.477, 3.138, 6.477], [1.923, 5.328, 11.768], [4.702, 2.614, 8.558], [5.474, 4.979, 11.543], [6.838, 0.356, 15.71], [4.904, 2.546, 10.171], [4.295, 1.884, 7.174], [9.26, 3.189, 13.517], [2.595, 9.152, 6.128], [4.532, 5.652, 7.488], [8.241, 4.316, 5.18], [0.747, 9.041, 8.047], [2.58, 9.88, 13.082], [2.922, 6.61, 11.86], [8.066, 7.672, 10.819], [9.911, 5.996, 12.208], [8.18, 1.117, 6.142], [0.695, 7.567, 5.77], [9.844, 1.242, 8.151], [0.072, 10.287, 5.948], [0.232, 5.026, 5.299], [1.753, 10.141, 10.344], [2.716, 5.594, 5.713], [6.854, 4.629, 5.995], [5.634, 1.477, 6.361], [7.288, 1.22, 8.553], [8.056, 7.207, 13.862], [9.772, 1.103, 6.5], [9.368, 8.685, 10.623], [5.046, 8.304, 6.941], [3.22, 8.6, 8.671], [9.254, 9.885, 17.937], [7.599, 6.492, 9.78], [6.85, 6.189, 6.504], [1.618, 8.735, 9.489], [0.929, 5.877, 7.728], [10.278, 2.436, 5.701], [3.468, 8.681, 13.78], [7.044, 1.832, 7.056], [6.145, 9.855, 16.897], [3.084, 3.144, 21.807], [8.366, 3.073, 19.664], [1.835, 6.636, 23.394], [5.938, 4.891, 23.817], [9.478, 3.337, 17.992], [2.886, 9.965, 19.774], [0.688, 4.887, 23.82], [1.835, 3.138, 23.394], [3.914, 1.381, 19.999], [8.333, 3.138, 21.808], [6.94, 8.713, 19.611], [7.044, 1.446, 19.392], [9.747, 8.386, 22.289], [7.085, 3.139, 23.394], [4.342, 3.381, 18.094], [3.086, 3.337, 19.709], [0.69, 8.387, 23.814], [4.497, 8.39, 22.289], [5.612, 10.14, 22.004], [1.718, 8.294, 20.039], [5.6, 5.066, 18.034], [1.606, 6.766, 18.037], [0.69, 1.389, 23.816], [8.332, 6.642, 21.807], [1.656, 2.98, 18.379], [4.297, 6.685, 18.034], [5.524, 8.382, 18.276], [3.131, 4.892, 23.766], [8.211, 6.622, 19.547], [0.361, 6.635, 22.004], [4.314, 4.991, 20.117], [6.095, 4.359, 16.268], [4.293, 8.329, 20.123], [8.285, 10.27, 19.646], [9.582, 6.654, 18.094], [0.363, 3.139, 22.003], [3.081, 10.138, 21.806], [7.729, 9.842, 14.815], [9.748, 4.887, 22.29], [3.625, 3.614, 14.926], [7.054, 4.671, 19.363], [2.491, 2.912, 16.42], [9.51, 1.39, 20.188], [8.382, 1.392, 23.765], [1.834, 10.137, 23.391], [0.334, 8.47, 18.481], [1.353, 4.73, 16.473], [1.423, 10.276, 18.481], [9.748, 1.389, 22.29], [5.939, 1.389, 23.819], [7.083, 6.64, 23.392], [0.455, 4.858, 18.307], [3.132, 8.389, 23.764], [2.936, 6.653, 19.654], [3.132, 1.391, 23.759], [9.452, 8.367, 20.121], [8.379, 4.89, 23.762], [4.497, 4.89, 22.29], [9.49, 4.924, 20.114], [8.383, 8.389, 23.766], [8.332, 10.14, 21.808], [5.514, 3.346, 14.674], [5.611, 3.139, 22.005], [3.082, 6.639, 21.807], [5.94, 8.392, 23.816], [6.855, 6.808, 17.928], [0.359, 10.138, 22.004], [1.76, 4.973, 19.874], [4.5, 1.389, 22.288], [7.086, 10.139, 23.395], [5.611, 6.641, 22.002], [7.568, 1.416, 16.694], [1.697, 6.828, 15.727], [4.099, 1.342, 10.822], [3.749, 1.362, 16.601], [8.887, 8.118, 15.901], [2.403, 10.209, 16.511], [0.641, 0.359, 12.162], [1.248, 1.428, 16.015], [9.686, 1.618, 16.682], [10.347, 6.634, 14.785], [7.222, 8.97, 12.898], [0.688, 8.628, 16.443], [8.744, 4.623, 14.071], [3.306, 8.58, 15.39], [5.255, 1.265, 18.046], [4.492, 4.033, 10.669], [4.904, 8.847, 13.016], [3.742, 9.873, 11.193], [4.02, 9.831, 18.147]]}, "structure_after_r2SCAN": {"cell_angstrom": [10.5, 10.5, 29.0], "elements": "Si O Si O Si O Si Si O O O Si O Si O O O Si O O O O Si O Si O O O O Si O O O O O O Si Si Si Si Si O O O O O Si O O O O O O O O O Si O O O Si Si O O O Si O Si O O Si Si O O Hf Hf O O Hf O Hf O O O O Hf Hf O Hf O Hf O O Hf O O O O O Hf O Hf O O O O Hf O O O O Hf O O Hf O O Hf Hf O O Hf O Hf Hf O Hf O O O Hf O O O Hf O O O O O O Hf Hf O O Lu O O Ca Lu Ca O Lu O Lu O O O Lu O O Lu O", "tags": "0101000011111101111111011001100100101110100001111000001000010100110100101212211221211221122211122111212111112212111122111222121212212212221212221111111111111111111", "positions_angstrom": [[3.743, 9.258, 7.278], [6.459, 2.459, 10.69], [0.996, 9.025, 6.436], [6.931, 0.17, 11.897], [5.669, 6.847, 7.444], [3.729, 0.395, 7.491], [1.188, 6.043, 6.117], [9.689, 3.949, 5.885], [9.526, 9.323, 12.014], [2.944, 7.126, 13.286], [6.909, 5.281, 10.558], [8.722, 0.754, 9.187], [2.567, 7.71, 10.744], [0.446, 4.755, 11.496], [6.398, 7.084, 8.869], [6.168, 1.298, 14.793], [7.965, 2.542, 12.82], [9.408, 5.973, 13.697], [0.209, 4.552, 9.921], [8.826, 9.668, 9.427], [4.543, 6.244, 11.474], [10.601, 3.325, 12.23], [3.985, 4.706, 6.238], [10.018, 1.762, 14.209], [7.51, 1.593, 11.535], [5.349, 4.508, 5.312], [6.988, 3.467, 7.146], [8.891, 1.483, 10.635], [6.056, 4.547, 12.859], [10.188, 5.199, 8.551], [9.614, 4.097, 7.513], [0.224, 7.867, 10.09], [8.946, 6.193, 8.836], [3.477, 3.138, 6.477], [1.977, 5.232, 11.751], [4.702, 2.614, 8.558], [5.536, 4.958, 11.406], [7.349, 0.402, 15.461], [4.915, 2.469, 10.162], [4.295, 1.884, 7.174], [9.46, 3.0, 13.385], [2.595, 9.152, 6.128], [4.532, 5.652, 7.488], [8.241, 4.316, 5.18], [0.747, 9.041, 8.047], [2.827, 9.799, 13.069], [2.97, 6.514, 11.721], [8.079, 7.642, 10.798], [9.922, 5.831, 12.145], [8.18, 1.117, 6.142], [0.695, 7.567, 5.77], [9.844, 1.242, 8.151], [0.072, 10.287, 5.948], [0.232, 5.026, 5.299], [1.724, 10.042, 10.395], [2.716, 5.594, 5.713], [6.854, 4.629, 5.995], [5.634, 1.477, 6.361], [7.288, 1.22, 8.553], [8.186, 7.004, 13.872], [9.772, 1.103, 6.5], [9.405, 8.645, 10.56], [5.046, 8.304, 6.941], [3.22, 8.6, 8.671], [9.804, 10.054, 17.59], [7.61, 6.473, 9.735], [6.85, 6.189, 6.504], [1.589, 8.674, 9.479], [0.929, 5.877, 7.728], [10.278, 2.436, 5.701], [3.778, 8.574, 13.598], [7.044, 1.832, 7.056], [6.81, 9.965, 16.762], [3.718, 3.289, 21.43], [8.967, 3.19, 19.292], [2.47, 6.781, 23.016], [6.573, 5.035, 23.44], [10.102, 3.352, 17.645], [3.472, 10.12, 19.368], [1.323, 5.032, 23.442], [2.47, 3.283, 23.016], [4.542, 1.488, 19.636], [8.968, 3.282, 21.43], [7.584, 8.742, 19.332], [7.642, 1.574, 19.038], [10.381, 8.531, 21.912], [7.72, 3.284, 23.017], [5.171, 3.481, 17.877], [3.775, 3.468, 19.327], [1.325, 8.532, 23.436], [5.132, 8.535, 21.912], [6.247, 10.285, 21.626], [2.343, 8.436, 19.648], [6.244, 5.209, 17.669], [2.157, 6.842, 17.702], [1.325, 1.534, 23.439], [8.967, 6.786, 21.43], [2.32, 3.157, 18.0], [4.909, 6.788, 17.712], [6.095, 8.479, 18.004], [3.766, 5.037, 23.388], [8.793, 6.78, 19.188], [0.996, 6.78, 21.626], [4.946, 5.151, 19.777], [6.688, 4.486, 15.922], [4.911, 8.483, 19.781], [8.839, 10.399, 19.309], [10.144, 6.809, 17.753], [0.998, 3.284, 21.626], [3.716, 10.283, 21.428], [8.113, 9.799, 14.578], [10.382, 5.031, 21.913], [4.227, 3.558, 14.656], [7.722, 4.861, 18.995], [2.879, 2.987, 15.961], [10.109, 1.508, 19.822], [9.017, 1.537, 23.388], [2.468, 10.282, 23.013], [0.92, 8.588, 18.131], [1.795, 4.795, 16.09], [1.974, 10.415, 18.093], [10.382, 1.534, 21.912], [6.574, 1.533, 23.442], [7.718, 6.784, 23.015], [1.055, 4.916, 18.01], [3.767, 8.534, 23.387], [3.529, 6.774, 19.292], [3.766, 1.535, 23.381], [10.092, 8.535, 19.765], [9.014, 5.035, 23.385], [5.132, 5.035, 21.913], [10.149, 5.025, 19.738], [9.017, 8.534, 23.388], [8.966, 10.285, 21.431], [6.13, 3.371, 14.409], [6.246, 3.284, 21.628], [3.717, 6.784, 21.43], [6.575, 8.536, 23.439], [7.479, 6.986, 17.52], [0.994, 10.282, 21.626], [2.41, 5.081, 19.537], [5.134, 1.534, 21.91], [7.72, 10.284, 23.017], [6.246, 6.786, 21.625], [8.125, 1.557, 16.296], [2.017, 6.868, 15.406], [4.125, 1.222, 10.738], [4.06, 1.516, 16.544], [9.17, 8.062, 15.778], [2.916, 10.275, 16.102], [0.726, 0.276, 12.374], [1.703, 1.486, 15.493], [10.224, 1.508, 16.407], [10.574, 6.591, 14.635], [7.408, 8.814, 12.786], [1.155, 8.746, 16.091], [9.119, 4.398, 14.156], [3.815, 8.481, 15.202], [5.818, 1.395, 17.659], [4.488, 3.913, 10.746], [5.119, 8.686, 12.713], [3.779, 9.751, 11.005], [4.55, 9.852, 17.736]]}, "run_times": ["melt and quench of 2 cells with the learned potential PET-MAD, 64 runs (163 atoms): 2,431 to 6,362 s each on 4 vCPUs (AMD EPYC, Intel Xeon).", "r²SCAN relaxation, 128 runs (163 atoms): 152 to 1,458 s each on 16 vCPUs (AMD EPYC, Intel Xeon).", "HSE06 single point, 4 runs (163 atoms): 861 to 1,273 s each on 16 vCPUs (AMD EPYC, Intel Xeon)."]}